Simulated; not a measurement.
{"material": "amorphous As₂₇Sb₂₃Si₁₈Te₃₂", "family": "selector and phase-change alloys", "design": {"base": "Te", "second": "As", "second_percent": 27, "third": "Si", "third_percent": 18, "fourth": "Sb", "fourth_percent": 23}, "nominal_atomic_percent": {"As": 27.0, "Sb": 23.0, "Si": 18.0, "Te": 32.0}, "method": "One cell of this glass, which learned potentials quenched from the melt and DFT then relaxed. One cell's values scatter about the glass's. The melts were cooled under a load, which was chosen to bring six trial glasses near their measured densities. So fast a quench leaves more disorder than a real glass has, and the composition may really crystallise or unmix. VASP then calculated the cells in r²SCAN+rVV10 at one k-point, without spin. A cell counts as relaxed if no force is over 0.15 eV/Å. A learned potential proposes how the ions follow a strain or a field, and directions in which it slides are pinned. That can leave one cell's modulus a fifth too high. The moduli are Voigt's averages, an upper bound. Neighbours are counted within 0.4 Å of the sum of their covalent radii but not across four-membered rings, and their means are over the atoms. The mean bond length averages each kind of bond's median. The formation energy is from the elements' crystals and molecules, whose runs had their own cutoff and k-meshes, with no correction. The electrons' responses are plain r²SCAN's. The spectrum is of independent electrons on a finer mesh, with the empty bands raised by HSE06's shift. Tauc's line is fitted where α is 100,000 to 400,000 per cm. The index is at 1550 nm, from that spectrum alone. The index leaves out the defects' absorption, below the Tauc gap or under 0.25 eV in r²SCAN. A nearly gapless cell's index can be a fifth from the others'.", "check_against_measurements": {"summary": "Against measurements on chalcogenide films and glasses, this method's mean error, and its root-mean-square error in a change, were: density 3% low and 4% (32 cases, and 1 with no value); Young's modulus 14% low and 20% (32 cases); index 7% high and 11% (18 cases); dielectric constant κ 4% high and 24% (8 cases, and 2 with no value); Tauc gap 22% low and 29% (27 cases). Over amorphous materials of all sorts, they were 1% high and 2% for 50 bond lengths, and 1% high and 13% for 53 coordination numbers. Between like materials the Tauc gap did no better than predicting no change. There were too few cases to judge dielectric constant κ. No formation energy or thermal conductivity was compared.", "properties": {"density": {"bar": "met", "least_change_taken_as_resolved": "10%"}, "Young's modulus": {"bar": "missed, with an error in a change of 20%, against a bar of 13% and 44% for predicting no change", "least_change_taken_as_resolved": "22%"}, "refractive index": {"bar": "missed, with an error in a change of 11%, against a bar of 3.5% and 22% for predicting no change", "least_change_taken_as_resolved": "13%"}, "mean bond length": {"bar": "missed, with an error in a change of 2.7% among films, against a bar of 2% and 22% for predicting no change", "least_change_taken_as_resolved": "4%"}, "mean coordination number": {"bar": "missed, with an error in a change of 13% (15% among films), against a bar of 10% and 69% for predicting no change", "least_change_taken_as_resolved": "17%"}}, "failed": {"Tauc gap, between like materials": "an error in a change of 29%, against a bar of 9% and 24% for predicting no change"}}, "atoms_in_the_cell": {"As": 27, "Sb": 23, "Si": 18, "Te": 32}, "density_g_per_cm3": 5.047, "youngs_modulus_gpa": 25.055, "mean_coordination": 2.88, "mean_bond_length_angstrom": 2.616, "formation_energy_ev_per_atom": 0.038, "static_dielectric_constant": 24.492, "refractive_index": 4.185, "tauc_gap_ev": 0.689, "bulk_modulus_gpa": 19.256, "shear_modulus_gpa": 9.763, "electronic_dielectric_constant": 14.88, "hse06_gap_between_levels_at_gamma_ev": 0.727, "failures": [], "structure_from_the_learned_potential": {"cubic_cell_side_angstrom": 14.474, "positions_angstrom": {"As": [[7.928, 8.646, 5.695], [0.032, 2.975, 8.356], [7.178, 13.987, 12.174], [9.825, 11.589, 3.695], [0.157, 14.471, 3.259], [7.48, 9.038, 10.695], [8.386, 11.917, 9.44], [7.51, 10.996, 14.275], [14.372, 12.886, 1.342], [2.805, 4.91, 6.578], [2.547, 5.761, 8.858], [1.778, 8.511, 5.889], [9.776, 9.08, 11.558], [4.197, 9.115, 12.746], [9.873, 5.572, 6.898], [5.55, 12.302, 11.247], [13.711, 6.538, 7.082], [4.468, 6.83, 11.785], [1.071, 6.227, 5.361], [10.915, 13.445, 7.082], [12.239, 2.728, 7.422], [8.668, 14.426, 6.474], [12.215, 0.327, 3.75], [6.218, 12.893, 3.545], [8.984, 12.609, 13.142], [7.186, 7.424, 14.296], [4.678, 8.968, 8.356]], "Sb": [[5.485, 0.453, 0.576], [3.436, 10.244, 10.418], [0.821, 6.982, 13.01], [13.904, 6.55, 1.067], [9.079, 1.404, 4.256], [8.488, 13.649, 2.458], [4.416, 8.787, 5.349], [11.273, 3.035, 13.196], [12.11, 14.179, 12.96], [11.745, 12.616, 0.919], [1.115, 4.263, 1.837], [8.744, 8.2, 3.146], [6.556, 0.996, 8.186], [7.131, 6.632, 11.752], [5.15, 6.038, 5.845], [8.979, 3.637, 10.85], [0.845, 10.431, 0.338], [13.498, 5.458, 11.313], [0.36, 0.223, 13.823], [3.254, 7.472, 1.364], [9.339, 9.053, 14.22], [4.677, 5.539, 14.101], [2.053, 0.244, 10.254]], "Si": [[8.079, 14.258, 9.978], [0.492, 12.826, 4.971], [3.802, 12.988, 12.742], [9.86, 11.435, 11.26], [7.142, 12.685, 5.704], [12.11, 4.892, 6.403], [3.757, 13.875, 5.678], [8.616, 10.919, 5.664], [5.101, 0.438, 4.073], [11.517, 12.777, 4.885], [2.5, 8.014, 8.107], [9.838, 11.401, 7.602], [0.182, 5.325, 8.906], [2.145, 0.769, 6.699], [8.288, 5.482, 0.594], [6.274, 10.283, 12.344], [13.001, 2.102, 5.228], [10.12, 7.9, 6.326]], "Te": [[6.567, 3.546, 9.467], [10.454, 5.669, 9.469], [3.498, 1.331, 2.355], [9.272, 1.729, 0.146], [2.751, 11.945, 4.382], [8.076, 5.466, 3.099], [3.432, 2.035, 8.455], [13.226, 2.378, 0.696], [0.718, 8.58, 2.622], [14.282, 1.883, 10.776], [12.256, 12.181, 10.941], [0.315, 13.668, 7.384], [10.579, 5.685, 14.037], [6.082, 6.768, 8.436], [11.21, 9.339, 8.138], [2.293, 4.076, 13.738], [1.087, 2.456, 5.092], [10.157, 1.177, 10.006], [0.958, 9.218, 9.667], [3.913, 1.019, 12.429], [6.974, 3.497, 14.16], [3.566, 5.263, 3.019], [11.404, 7.945, 4.149], [4.235, 12.348, 0.609], [5.209, 9.019, 2.57], [13.305, 10.99, 4.834], [12.489, 10.031, 0.06], [12.267, 4.181, 3.97], [5.214, 12.618, 7.383], [12.901, 8.134, 11.837], [6.492, 2.433, 4.657], [1.438, 12.221, 12.16]]}}, "structure_relaxed_by_dft": {"cubic_cell_side_angstrom": 14.576, "positions_angstrom": {"As": [[7.927, 8.759, 5.78], [0.049, 3.013, 8.34], [7.313, 14.013, 12.328], [9.79, 11.773, 3.694], [0.048, 0.023, 3.241], [7.527, 9.046, 10.801], [8.485, 11.931, 9.519], [7.665, 10.943, 14.389], [14.275, 13.075, 1.27], [2.77, 4.94, 6.646], [2.548, 5.71, 8.959], [1.768, 8.6, 6.104], [9.844, 9.052, 11.567], [4.313, 9.165, 12.908], [9.966, 5.608, 6.888], [5.669, 12.343, 11.352], [13.782, 6.6, 7.179], [4.572, 6.876, 11.938], [1.043, 6.339, 5.448], [10.952, 13.531, 7.115], [12.336, 2.779, 7.438], [8.665, 14.493, 6.595], [12.225, 0.371, 3.743], [6.271, 13.097, 3.603], [9.112, 12.554, 13.24], [7.34, 7.44, 14.444], [4.742, 8.939, 8.555]], "Sb": [[5.633, 0.588, 0.552], [3.473, 10.295, 10.594], [0.808, 7.067, 13.029], [14.04, 6.671, 1.021], [9.014, 1.555, 4.53], [8.491, 13.997, 2.584], [4.4, 8.951, 5.571], [11.36, 3.011, 13.301], [12.298, 14.323, 12.809], [11.641, 12.828, 0.662], [1.149, 4.375, 1.817], [8.562, 8.274, 3.18], [6.649, 0.839, 8.377], [7.225, 6.649, 11.891], [5.106, 6.113, 5.933], [9.229, 3.535, 10.859], [0.828, 10.738, 0.39], [13.674, 5.34, 11.434], [0.43, 0.212, 13.901], [3.264, 7.702, 1.422], [9.496, 9.016, 14.251], [4.745, 5.595, 14.3], [2.255, 0.176, 10.163]], "Si": [[8.265, 14.247, 10.121], [0.391, 12.953, 4.959], [3.924, 13.121, 12.824], [9.987, 11.422, 11.307], [7.116, 12.765, 5.776], [12.222, 4.949, 6.407], [3.685, 13.938, 5.637], [8.643, 11.028, 5.679], [5.069, 0.486, 4.127], [11.515, 12.908, 4.88], [2.537, 7.997, 8.297], [9.877, 11.481, 7.63], [0.174, 5.355, 8.975], [2.098, 0.784, 6.618], [8.316, 5.422, 0.669], [6.385, 10.325, 12.458], [13.068, 2.156, 5.212], [10.139, 7.956, 6.316]], "Te": [[6.814, 3.434, 9.47], [10.607, 5.638, 9.438], [3.637, 1.487, 2.335], [9.382, 1.558, 14.563], [2.631, 12.059, 4.303], [7.895, 5.502, 3.17], [3.43, 2.064, 8.322], [13.48, 2.453, 0.587], [0.739, 8.681, 2.649], [0.064, 1.93, 10.753], [12.409, 12.152, 10.959], [0.278, 13.784, 7.367], [10.696, 5.564, 14.429], [6.084, 6.687, 8.535], [11.249, 9.402, 8.111], [2.487, 3.992, 13.909], [1.06, 2.466, 4.999], [10.363, 1.086, 10.003], [0.991, 9.202, 9.879], [4.031, 1.019, 12.343], [6.944, 3.569, 14.131], [3.42, 5.521, 3.147], [11.312, 8.026, 4.073], [4.36, 12.579, 0.618], [5.162, 9.248, 2.761], [13.304, 11.111, 4.852], [12.59, 10.203, 0.108], [12.35, 4.254, 3.952], [5.088, 12.595, 7.32], [12.867, 7.952, 12.004], [6.409, 2.442, 5.036], [1.55, 12.326, 12.213]]}}, "run_times": ["melt and quench on a learned NEP in LAMMPS, and an anneal on PET-MAD-S 1.6, 6 runs (100 atoms): 1,085 to 1,538 s each on 4 vCPUs (AMD EPYC).", "r²SCAN+rVV10 relaxation in VASP, 6 runs (100 atoms): 432 to 1,035 s each on 16 vCPUs (AMD EPYC, Intel Xeon).", "r²SCAN response to a field in VASP, 4 runs (100 atoms): 2,628 to 4,319 s each on 16 vCPUs (AMD EPYC).", "r²SCAN+rVV10 force constants in VASP, 4 runs (100 atoms): 424 to 1,214 s each on 16 vCPUs (AMD EPYC).", "r²SCAN+rVV10 elastic constants in VASP, 6 runs (100 atoms): 762 to 1,312 s each on 16 vCPUs (AMD EPYC).", "HSE06 levels in VASP, 4 runs (100 atoms): 180 to 271 s each on 16 vCPUs (AMD EPYC).", "r²SCAN optical spectrum in VASP, 4 runs (100 atoms): 366 to 849 s each on 16 vCPUs (AMD EPYC, Intel Xeon)."]}